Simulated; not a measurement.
{"formula": "BaZnH4", "space_group": "I4_1/amd", "property": "Bader charges", "method": {"name": "r²SCAN, with Bader's analysis of the density", "program": "our DFT code", "known_error": "In our tests on over 100 crystals, our DFT code's and VASP's mean charges of an element differed by 0.01 e in the median, and by about 0.3 e at most, in perchlorates, where our DFT code's match a calculation with all the electrons."}, "notes": ["A Bader charge is not an oxidation state: in a salt it's usually smaller, and in an alloy it also counts how the atoms share the space.", "Our own script averages the atoms' charges, and gives any maximum of the density on a bond between two like atoms of a non-metal or metalloid to those atoms.", "The remaining notes are on the crystal's structure and ground state.", "The gap in r²SCAN is typically 20 to 30% too narrow, by our tests."], "caution": "The crystal's structure or ground state is in some doubt; see the notes after the results.", "structure": {"origin_choice": 2, "cell": {"a": 5.032, "c": 13.236}, "sites": [["Ba", "4a", 0, 0.75, 0.125], ["Zn", "4b", 0, 0.25, 0.375], ["H", "16h", 0, 0.0212, 0.6919]], "relaxed_in": "r²SCAN", "starting_structure": "a calculated one, made by putting other elements into a structure from the Materials Project or the Crystallography Open Database and relaxing it with the learned potential PET-OMat"}, "values": {"mean_charges_e": {"Ba": 1.51, "Zn": 0.65, "H": -0.54}, "mean_basin_volumes_Å3": {"Ba": 26.6, "Zn": 16.6, "H": 10.1}}, "ground_state": {"method": "r²SCAN", "program": "our DFT code", "energy_above_hull_meV_per_atom": 38, "magnetic_order": "none"}, "notes_on_the_results": {"notes": ["The remaining notes are on the crystal's structure and ground state.", "The crystal lies 38 meV per atom above another structure of this formula, one from Alexandria in space group Pnma."]}, "run_times": {"this_property": ["Our DFT code, r²SCAN single point with Bader charges (12 atoms, 243 k-points): 15 s on 4 vCPUs (Intel Xeon)."]}}